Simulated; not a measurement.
{"formula": "MoCo2Zn2", "space_group": "Cmmm", "property": "relaxed structure and formation energy", "method": {"name": "r²SCAN", "program": "dft", "known_error": "On magnetic metals in our tests, it missed measured formation enthalpies by 0.08 eV per atom and volumes by 2% on average. Its competing phases and elements may have used any of our builds. Put on one zero, their energies agreed within 0.13 meV per atom in nine of ten, but about one magnetic run in fifty ended in another state."}, "notes": ["A learned potential took the relaxation's first steps, and DFT finished it. No distortion of lower symmetry was looked for, except any that an order of spins or orbitals brings, so the crystal may be unstable against one.", "The hull is built from a list of measured and predicted phases of these elements, in the same method. Most of those were relaxed by a learned potential and then loosely by DFT, which in a few left the potential's cell as it was.", "In our tests the cohesive energies of 22 transition metals missed by 0.4 eV per atom on average, and a compound carries its elements' errors in proportion.", "The states at the Fermi level are averaged over about 0.1 eV.", "The formation energy is relative to bcc Mo, ferromagnetic fcc Co (lower in r²SCAN than its usual form) and hcp Zn.", "Our list of phases has no other structure of this formula, so none was compared.", "r²SCAN puts the magnetic metals Cr, Fe and Co too low in energy beside many of their compounds, so one that has been made can seem unstable, most of all where that element is among its competing phases. In our tests, the formation energies of CoSb, Co₂P, Zr₂Co, HfCo₂, FeGe, FeSi and Cr₃Si lay about 0.1 to 0.2 eV per atom above measured ones, but those of Pt's alloys with Cr or Fe (CrPt₃, FePt, FePt₃ and Fe₃Pt) lay about as far below.", "r²SCAN can give a metal moments that are too large, or that the real one lacks, and can choose the wrong order."], "caution": "Some of these results are doubtful; see the notes after them.", "structure": {"cell": {"a": 2.71, "b": 17.982, "c": 2.74}, "sites": [["Mo", "2a", 0, 0, 0], ["Co", "4j", 0, 0.4041, 0.5], ["Zn", "4i", 0, 0.1862, 0]], "relaxed_in": "r²SCAN", "before_relaxation": {"source": "a calculated one from the Alexandria database", "space_group": "Cmmm", "cell": {"a": 2.689, "b": 18.341, "c": 2.712}, "sites": [["Mo", "2a", 0, 0, 0], ["Co", "4j", 0, 0.4049, 0.5], ["Zn", "4i", 0, 0.1855, 0]]}}, "values": {"formation_energy_eV_per_atom": 0.081, "energy_above_hull_meV_per_atom": 127, "cohesive_energy_eV_per_atom": 3.52, "band_gap_eV": 0.0, "states_at_fermi_level_per_eV_per_atom": 0.49, "unenhanced_sommerfeld_coefficient_mJ_per_K2_per_mol_of_atoms": 1.16, "density_g_per_cm3": 8.57, "volume_Å3_per_atom": 13.35, "magnetic_order": "antiferromagnetic", "kind_of_order_is_decided_in_this_method": true, "net_moment_μB_per_formula_unit": 0.0, "dimensions_of_bonding": 3, "is_polar": false, "nearest_neighbours_Å": {"Co–Zn": 2.52, "Mo–Co": 2.59}, "neighbours": {"Mo": "8 Co at 2.59 Å and 4 Mo (2 at 2.71 and 2 at 2.74 Å) [cuboctahedron]", "Co": "4 Zn at 2.52 Å, 4 Mo at 2.59 Å and 4 Co (2 at 2.71 and 2 at 2.74 Å) [cuboctahedron]", "Zn": "4 Co at 2.52 Å and 6 Zn (2 at 2.67, 2 at 2.71 and 2 at 2.74 Å)"}, "shortest_distances_of_other_pairs_Å": {"Mo–Zn": 3.35}, "lowest_mixture_of_other_formulas": [{"formula": "Co2Zn3", "space_group": "P4_132", "share_of_atoms": 0.667, "formation_energy_eV_per_atom": -0.069, "structure_is_from": "our own calculations"}, {"formula": "Mo", "share_of_atoms": 0.2}, {"formula": "Co", "share_of_atoms": 0.133}], "energy_above_that_mixture_meV_per_atom": 127}, "notes_on_the_results": {"notes": ["In a separate calculation of its elastic constants at 0 K, a strain lowered the structure's energy, so it came out mechanically unstable. These values are for it undistorted."]}, "run_times": {"relaxation_and_ground_state": ["The learned potential PET-OMat, first guess at the structure, which DFT may not use (5 atoms): 6 s on 4 vCPUs (Intel Xeon).", "r²SCAN single point, 18 runs: from 6 s (5 atoms, 810 k-points, light settings) to 37 s (10 atoms, 360 k-points, spin-polarised, light settings) on 4 vCPUs (AMD EPYC), summing to 5.7 min.", "r²SCAN single point, 12 runs (10 atoms): from 9 s (594 k-points, light settings) to 28 s (672 k-points, spin-polarised) on 16 vCPUs (AMD EPYC), summing to 3.0 min.", "r²SCAN relaxation, 2 runs (5 atoms, 630 k-points, 7 steps): 17 to 20 s each on 4 vCPUs (AMD EPYC).", "r²SCAN relaxation, 3 runs: from 16 s (5 atoms, 1,440 k-points, 4 steps) to 30 s (10 atoms, 360 k-points, spin-polarised, 10 steps) on 16 vCPUs (AMD EPYC), summing to 71 s.", "r²SCAN single point with band energies (10 atoms, 672 k-points, bands at 490 k-points, spin-polarised): 63 s on 16 vCPUs (AMD EPYC).", "Together these used 1.8 vCPU-hours."]}}